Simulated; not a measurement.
{"formula": "ZnGaAl14", "space_group": "Amm2", "property": "optical response and colour of a metal", "method": {"name": "r²SCAN", "program": "dft", "known_error": "In our tests on 21 metals, its reflectance near 633 nm missed the measured one by 4 percentage points in the median, but by 19 to 28 in copper, TiN and AuAl₂, and in an earlier test by 38 in VN."}, "notes": ["The spectrum is that of independent particles, without local fields or spin–orbit coupling. The free electrons' damping isn't calculated, but taken as 0.1 eV. The transitions between bands are smeared by 0.1 eV, and their lifetimes, which would smooth peaks and dips, are left out.", "A reflectance is a flat surface's at normal incidence, and the colour is that of its mirror reflection in daylight. They and ε are means over polarisations. The film is free-standing and has that mean ε, and the sunlight is AM1.5G. The sphere is far smaller than the wavelength, and a value for a range is a mean over photon energy.", "The lowest plasmon is taken as the first energy at which ε₁ rises through zero with an ε₂ under 2, or under 5 if that zero is sharp. The strongest peak of energy loss can lie far higher. Over 8 eV ε₁ often grazes zero, so the plasmon can be many eV wide, and another zero could have counted. Its energy hasn't been tested against measurement."], "values": {"unscreened_plasma_energy_of_free_electrons_eV": 9.74, "least_unscreened_plasma_energy_over_polarisations_eV": 9.4, "polarisation_of_plasmon_and_onset": "none, as they are those of the mean ε", "lowest_plasmon_eV": 15.7, "interband_onset_eV": null, "reflectance_percent": {"450 nm": 92, "550 nm": 92, "633 nm": 92, "650 nm": 92}, "permittivity_at_633_nm": {"ε1": -62, "ε2": 23}, "interband_ε2": {"0.5 eV": 186, "0.75 eV": 178, "1 eV": 84, "1.25 eV": 68, "1.5 eV": 50, "2 eV": 20, "3 eV": 5.9, "5 eV": 1.2}, "plasmonic_quality_−ε1/ε2_at_633_nm": 2.7, "colour_CIELAB": {"L*": 97, "a*": 0, "b*": 0, "C*": 0}, "sunlight_absorbed_by_an_opaque_piece_percent": 8, "daylight_through_a_10_nm_film_percent": 7, "width_of_hyperbolic_range_eV": 0.0, "absorption_of_a_small_sphere_in_water_um2_per_um3": {"400 to 700 nm": 2.1, "700 to 1350 nm": 0.68}, "mean_interband_ε2_from_800_to_2500_nm": 108}, "structure": {"cell": {"a": 9.244, "b": 5.646, "c": 9.766}, "sites": [["Zn", "2a", 0, 0, 0], ["Ga", "2a", 0, 0, 0.4989], ["Al", "2b", 0.5, 0, 0.3335], ["Al", "2b", 0.5, 0, 0.8337], ["Al", "4c", 0.2485, 0, 0.1669], ["Al", "4c", 0.2503, 0, 0.6673], ["Al", "4d", 0, 0.2495, 0.7497], ["Al", "4e", 0.5, 0.2495, 0.0837], ["Al", "8f", 0.2493, 0.249, 0.9168]], "relaxed_in": "r²SCAN", "starting_structure": "a calculated one from the Alexandria database"}, "ground_state": {"method": "r²SCAN", "program": "dft", "energy_above_hull_meV_per_atom": 34, "magnetic_order": "none"}, "notes_on_the_results": {"notes": ["The free electrons' plasma energy is 9.74 eV (10.1 along a, 9.4 along b and 9.7 along c). With the transitions between bands, the lowest plasmon lies at 15.70 eV, where the mean ε₁ rises through zero and ε₂, with the free electrons' part, is 0.09.", "The mean ε₂ of the transitions between bands is already over 1 at 0.3 eV, the lowest energy that is looked at, so no onset is given. A clear window, in which it stays under 1 just above the plasmon, is looked for only where the plasmon lies under 5 eV.", "The absorption of a small sphere of it in water has no strong, clear peak between 0.5 and 5 eV, but rises to 19 μm² per μm³ by 5 eV. The sphere's plasmon needs ε₁ near −3.5 and a small ε₂."]}, "run_times": {"this_property": ["r²SCAN single point with independent-particle optics (16 atoms, 256 k-points, 117 bands, k·p interpolation between the k-points): 61 s on 16 vCPUs (AMD EPYC)."]}}